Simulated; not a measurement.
{"formula": "NaSbS2", "space_group": "C2/c", "property": "relaxed structure and ground state", "method": {"name": "HSEsol", "program": "dft", "in_general": "The crystal is relaxed with density functional theory in a plane-wave PAW code, using HSEsol, a hybrid of PBEsol with a quarter of exact exchange at short range, with spin. DFT starts from a learned potential's guess (PET-MAD or PET-OMat) where that lies near the starting structure, and from the starting structure too where the guess goes far. A few collinear magnetic orders are tried wherever a moment survives, and the relaxation keeps the starting symmetry unless such an order lowers it. All this is at 0 K, for perfectly ordered crystals, without zero-point energy, spin–orbit coupling, a Hubbard U or long-range dispersion forces. Here r²SCAN relaxes each crystal first and searches its magnetic orders. HSEsol then relaxes it again on a coarser k-mesh, and its energy is corrected to the usual mesh by the change that r²SCAN shows between the two. In HSE06, where we tested it, that leaves an error of about 2 meV per atom in an insulator, and up to 20 in a metal. Where both functionals give a crystal no moments and a gap of over 0.15 eV, and r²SCAN shows that the coarser mesh displaces its structure, that is corrected in the same way.", "caveats": ["HSEsol keeps HSE06's screening length, which HSE06's authors chose partly by its agreement with 13 solids' measured band gaps, and this crystal may have been among them.", "It was published in P-1, but has C2/c within 0.1 Å."]}, "values": {"volume_Å3_per_atom": 23.53, "density_g_per_cm3": 3.69, "formation_energy_eV_per_atom": -0.748, "band_gap_eV": 1.39, "least_direct_gap_eV": 1.43, "magnetic_order": "none"}, "structure": {"cell": {"a": 8.206, "b": 8.202, "c": 6.776, "beta": 124.36}, "sites": [["Na", "4e", 0, 0.1349, 0.25], ["Sb", "4e", 0, 0.6048, 0.25], ["S", "8f", 0.2201, 0.4128, 0.2384]], "relaxed_in": "HSEsol", "starting_structure": "a measured one from the Crystallography Open Database", "before_relaxation": {"space_group": "P-1", "cell": {"a": 5.825, "b": 5.828, "c": 6.833, "alpha": 113.46, "beta": 113.48, "gamma": 90.07}, "sites": [["Na", "2i", 0.1338, 0.3684, 0.2495], ["Sb", "2i", 0.3972, 0.1027, 0.75], ["S", "2i", 0.1907, 0.8681, 0.2594], ["S", "2i", 0.3681, 0.6909, 0.7601]]}}, "measured": ["Measured at an unlisted temperature, in space group P-1: a = 5.825 Å, b = 5.828 Å, c = 6.833 Å, α = 113.46°, β = 113.48° and γ = 90.07° (Zhurnal Strukturnoi Khimii 20, 148, 1979; COD 1530128). The relaxed volume is 1.8% smaller. The relaxed crystal is more symmetric than the measured one: its cell's shape differs by strains of up to 0.3%, and its atoms are displaced by up to 0.02 Å."], "notes_on_the_results": {"notes": ["Relaxed NaSbS₂: space group C2/c, 8 atoms in the primitive cell, 23.53 Å³ per atom, 3.69 g/cm³", "The crystal began in space group P-1 with 8 atoms in the primitive cell, and ended within 0.03 Å of this higher symmetry.", "Neighbours: Na has 6 S (2 at 2.90, 2 at 2.91 and 2 at 2.94 Å) [NaS₆ octahedron, angles 78 to 102°]. Sb has 4 S (2 at 2.43 and 2 at 2.74 Å, the nearest two 99° apart) [SbS₄, all to one side, with angles of 86, 91, 99 and 174°]. S has 2 Sb at 2.43 and 2.74 Å and 3 Na (1 at 2.90, 1 at 2.91 and 1 at 2.94 Å). The shortest Sb–Sb distance is 3.80 Å and Na–Sb 3.85 Å.", "Formation energy: −0.748 eV per atom, from bcc Na (space group Im-3m), rhombohedral Sb (space group R-3m) and orthorhombic S₈ (space group Fddd).", "Magnetism: no moments.", "r²SCAN had relaxed the crystal to 24.36 Å³ per atom.", "The first relaxation, in r²SCAN, removed the written distortion, so HSEsol began without it.", "Band gap (HSEsol): 1.39 eV, indirect, from the zone-boundary point k = (0, 1, 0) to a point near k = (0.93, 0, −0.59). The least direct gap is 1.43 eV, at the zone-boundary point k = (0, 1, 0). On this structure r²SCAN's gap is 1.11 eV, and its least direct gap is 1.17 eV. Here k is in the reciprocal axes of the conventional cell."]}, "run_times": {"this_calculation": ["r²SCAN single point, 2 runs (8 atoms): 8 s (36 k-points) and 23 s (4×4×4 k-mesh, spin-polarised) on 4 vCPUs (Intel Xeon).", "r²SCAN single point (8 atoms, 288 k-points): 10 s on 16 vCPUs (AMD EPYC).", "r²SCAN relaxation, 2 runs (8 atoms, 9 steps): 11 s (4×4×4 k-mesh) and 2.1 min (240 k-points) on 4 vCPUs (AMD EPYC).", "HSEsol relaxation (8 atoms, 36 k-points, 5 steps): 2.3 min on 16 vCPUs (AMD EPYC).", "r²SCAN single point with band energies (8 atoms, 4×4×4 k-mesh, bands at 196 k-points): 14 s on 16 vCPUs (Intel Xeon).", "r²SCAN single point with band energies, 3 runs (8 atoms, 4×4×4 k-mesh): from 9 s to 16 s (both of those: bands at 30 k-points) on 4 vCPUs, summing to 41 s.", "HSEsol single point with band energies (8 atoms, 100 k-points, bands at 2 k-points): 50 s on 16 vCPUs (AMD EPYC).", "Together these used 70 vCPU-minutes."]}}